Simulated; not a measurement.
{"formula": "CaAl2Si2O7(OH)2·H2O", "space_group": "Cmcm", "property": "the thermal expansion, the Grüneisen parameter, and the volume and bulk modulus when warm", "method": {"name": "quasi-harmonic phonons, starting from the crystal as relaxed in r²SCAN", "program": "The DFT code; the learned potential PET-OMAD; the learned potential PET-MAD; the learned potential PET-OMat", "settings": {"functional": "r2SCAN", "axes": false}, "run_in": "r²SCAN", "in_general": "Phonons at a few wavevectors are calculated with the crystal pulled and pushed, after relaxing it in the chosen functional. Grüneisen's relation gives the expansion, at the volume of 0 K. Further anharmonicity and magnetic disorder are left out. For 50 simple crystals at 300 K, PBEsol and r²SCAN were typically 5–10% off measurement, and one time in ten a quarter off (Adachi, 2009; Corruccini and Gniewek, 1961; others). The DFT code gives the forces and stresses. Our own scripts take the compliance and the phonons by finite differences, and sum over the modes. Learned potentials, on structures that they relaxed, usually guide the choice of wavevectors and swelling."}, "values": {"mean_linear_thermal_expansion_at_300_K_by_r²SCAN_in_10⁻⁶/K": null, "mean_linear_thermal_expansion_from_300_to_1000_K_by_r²SCAN_in_10⁻⁶/K": null, "mean_Grüneisen_parameter_at_300_K_by_r²SCAN": null, "thermal_pressure_coefficient_at_300_K_by_r²SCAN_in_MPa/K": null, "Reuss_bulk_modulus_at_300_K_by_r²SCAN_in_GPa": null, "heat_capacity_at_constant_pressure_at_300_K_by_r²SCAN_in_J/(K·mol_of_atoms)": null, "volume_at_300_K_with_vibrations_by_r²SCAN_in_Å³_per_atom": null, "mean_linear_thermal_expansion_at_300_K_in_the_full_quasi-harmonic_approximation_by_r²SCAN_in_10⁻⁶/K": null, "share_of_the_positive_part_of_the_expansion_at_300_K_that_modes_with_a_negative_Grüneisen_parameter_cancel_by_r²SCAN_in_%": null}, "structure": {"cell": {"a": 5.823, "b": 8.824, "c": 13.136}, "sites": [["Ca", "4c", 0, 0.1656, 0.25], ["Al", "8d", 0.25, 0.25, 0], ["H", "8f", 0, 0.0348, 0.5644], ["H", "8f", 0, 0.1645, 0.6882], ["Si", "8f", 0, 0.4826, 0.6327], ["O", "4c", 0, 0.4502, 0.25], ["O", "4c", 0, 0.8962, 0.25], ["O", "8f", 0, 0.1427, 0.552], ["O", "8f", 0, 0.3602, 0.0652], ["O", "16h", 0.2293, 0.3819, 0.6153]], "relaxed_in": "r²SCAN", "starting_structure": "a measured one from the Crystallography Open Database"}, "notes_on_the_results": {"notes": ["Thermal expansion, quasi-harmonic to first order, in the DFT code with r²SCAN. The expansion isn't settled, since at the volume that the crystal has at rest there is an imaginary mode of 42i cm⁻¹ at q = (1, 0, 1/2) ≡ (0, 1, 1/2), which has 72% of its kinetic energy on O. The energy's lowest curvature along any of the modes is −0.066 eV/Å², which here the atoms' finite shifts or the k-points could feign, so whether the crystal is unstable isn't known. Here q is in the reciprocal axes of the conventional cell. After ≡ comes the shortest equivalent wavevector."]}, "run_times": {"this_calculation": ["The learned potential PET-OMAD, relaxation, and quasi-harmonic phonons in supercells (38-atom unit cell): 3.2 min on 16 vCPUs (AMD EPYC).", "The learned potential PET-MAD, relaxation, and quasi-harmonic phonons in supercells (38-atom unit cell): 4.4 min on 16 vCPUs (AMD EPYC).", "The learned potential PET-OMat, relaxation, and quasi-harmonic phonons in supercells (38-atom unit cell): 3.5 min on 16 vCPUs (AMD EPYC).", "The learned potential PET-MAD, search for soft phonons and shears in small supercells, with nothing relaxed (38-atom unit cell, 6 irreducible q-points): 1.9 min on 4 vCPUs (Intel Xeon).", "The learned potential PET-OMat, search for soft phonons and shears in small supercells, with nothing relaxed (38-atom unit cell, 6 irreducible q-points): 96 s on 4 vCPUs (Intel Xeon).", "r²SCAN single point, 239 runs: from 5 s (38 atoms, 72 k-points) to 1.8 min (76 atoms, 16 k-points) on 16 vCPUs, summing to 98 min.", "Together these used 29 vCPU-hours."]}}